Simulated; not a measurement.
{"formula": "La5Te6", "space_group": "C2/m", "property": "orbital make-up of the electronic states", "method": {"name": "r²SCAN+rVV10, with Löwdin's projections of the states", "program": "our DFT code", "known_error": "In our tests on 61 crystals, our DFT code and VASP agreed within 0.05 eV on a centre and 1 point on a share nine times in ten, but another choice of orbitals often changes a share by 10 to 60% of itself, and typically moves a centre by 0.1 eV, or by 0.3 for an early metal's d and 0.7 for a metal's p."}, "notes": ["Our DFT code projects the states on free atoms' orbitals, made orthogonal by Löwdin's method, and our own script averages over energy, so counts and shares are approximate.", "A shell's centre is the mean energy of the middle 80% of its filled states, over all its element's atoms, and its marks are the means around their 10% and 90% points. Its count includes its share of the bonds, so a formally empty shell has one too.", "Energies are from the Fermi level, and states are counted down to −12 eV, or −17 for La 5d, Te 5s and Te 5p. A shell may have gaps between its marks, so its centre is a mean and needn't be a level. Weight in a distant band can pull a mark far out, and the centre too.", "Densities of states are of both spins, and are converged to about 5%, except beside narrow peaks and in dips. Those at the Fermi level are averaged over about 0.1 eV, so beside a steep edge they take in its tail.", "The rest of the states lies in shells that aren't named, such as most elements' outer s, or in no orbital, as between the atoms. Most metals' empty p shells aren't projected on, so their neighbours' counts and shares take in part of that weight.", "The d shell of La is wide enough to take in part of the neighbours' states, so its weight in the filled states and at the Fermi level can be too high.", "The f shell of La is empty in the free atom, so its count is mixed in from other states, and its weight in the filled states and at the Fermi level depends much on the projection.", "These states are calculated without spin–orbit coupling, which would split Te 5p."], "values": {"filled_shells": {"La 5d": {"electrons_per_atom": 2.1, "centre_eV": null, "lower_mark_eV": null, "upper_mark_eV": -0.3}, "La 4f": {"electrons_per_atom": 0.2, "centre_eV": -2.39, "lower_mark_eV": -4.8, "upper_mark_eV": -0.1}, "Te 5s": {"electrons_per_atom": 1.6, "centre_eV": -11.78, "lower_mark_eV": -12.0, "upper_mark_eV": -11.6}, "Te 5p": {"electrons_per_atom": 4.4, "centre_eV": -3.47, "lower_mark_eV": -4.4, "upper_mark_eV": -2.6}}, "states_at_the_fermi_level_per_eV_per_atom": 0.53, "mean_states_per_eV_per_atom_in_ranges_from_the_fermi_level": {"−1.5 to 0 eV": 0.18, "−0.3 to 0 eV": 0.47, "0 to 0.3 eV": 0.58, "0 to 1.5 eV": 2.62}, "shares_at_the_fermi_level_percent": {"La 5d": 75, "La 4f": 13, "Te 5p": 7, "the rest": 5}, "states_at_the_fermi_level_per_eV_per_atom_of_its_element": {"La 5d": 0.88, "La 4f": 0.15, "Te 5s": 0.002, "Te 5p": 0.072}}, "structure": {"cell": {"a": 7.877, "b": 13.641, "c": 7.872, "beta": 109.6}, "sites": [["La", "2a", 0, 0, 0], ["La", "4g", 0, 0.3332, 0], ["La", "4h", 0, 0.1656, 0.5], ["Te", "4i", 0.2563, 0, 0.7444], ["Te", "8j", 0.2443, 0.337, 0.7448]], "relaxed_in": "r²SCAN+rVV10", "starting_structure": "a calculated one from the Alexandria database"}, "ground_state": {"method": "r²SCAN+rVV10", "program": "our DFT code", "energy_above_hull_meV_per_atom": 13, "magnetic_order": "none"}, "notes_on_the_results": {"notes": ["Part of La 5d lies far down, among the s bands, which pull its lower mark down to −8.6 eV, and can pull its centre too, which comes out at −3.18 eV, so neither is given as a value.", "Within 1.5 eV of the Fermi level the density of states, per eV and atom and averaged over about 0.1 eV, is highest (13.79) at the upper end of that range. Unaveraged, it is under 0.002, as in a gap or a very light band, from about −2.12 to −1.02 eV."]}, "run_times": {"this_property": ["Our DFT code, r²SCAN+rVV10 single point with density of states (11 atoms, 180 k-points, 900-point k-mesh for the density of states): 69 s on 16 vCPUs (AMD EPYC)."]}}